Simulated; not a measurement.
{"material": "amorphous Zn₄₆In₂₆Hf₁₅Ga₁₃ oxide", "nominal_atomic_percent": {"Ga": 5.54, "Hf": 6.4, "In": 11.09, "O": 57.36, "Zn": 19.62}, "how_its_cells_were_made": "The learned potential PET-MAD-S 1.6 cooled 6 melts of about 100 atoms (starting temperature 3100 to 3600 K) at 69 to 79 K/ps, with its pressure corrected to DFT's, to 45% of their starting temperature, and then to 300 K in a few ps. VASP, in r²SCAN+rVV10 without spin, then relaxed each glass's atoms and volume at 0 K. Springs kept the hot anions from pairing. So fast a quench leaves more disorder than a real glass has, and the composition may really crystallise or unmix.", "cell": "Number 1 of 6. One cell's values scatter about the glass's.", "atoms_in_the_cell": {"Ga": 5, "Hf": 7, "In": 11, "O": 58, "Zn": 20}, "structure": {"method": "A learned potential's quench, last relaxed in r²SCAN+rVV10 by our DFT code.", "cubic_cell_side_angstrom": 10.739, "positions_angstrom": {"Ga": [[3.69, 5.32, 7.11], [5.42, 4.26, 2.32], [8.46, 3.22, 2.47], [10.41, 9.43, 8.47], [0.04, 4.05, 0.23]], "Hf": [[3.23, 2.46, 1.08], [4.32, 10.55, 4.31], [9.57, 6.54, 9.76], [7.07, 8.75, 9.98], [9.15, 0.62, 10.61], [3.84, 2.29, 8.53], [1.94, 7.17, 9.03]], "In": [[2.47, 7.24, 4.76], [0.59, 4.2, 7.29], [3.77, 3.5, 4.77], [9.85, 7.01, 4.6], [6.69, 2.81, 10.43], [4.72, 8.16, 1.97], [6.66, 5.41, 7.86], [5.97, 0.23, 7.27], [8.07, 6.33, 2.04], [1.27, 10.15, 3.23], [1.0, 1.48, 5.94]], "O": [[7.24, 4.42, 1.78], [1.78, 2.32, 7.88], [10.63, 5.3, 5.53], [8.69, 9.79, 9.07], [4.95, 10.4, 2.44], [8.15, 2.71, 4.19], [7.5, 3.93, 6.71], [6.34, 6.85, 6.23], [10.31, 10.69, 1.67], [3.91, 3.54, 10.05], [1.96, 8.81, 1.82], [0.23, 10.56, 9.83], [10.51, 0.49, 4.48], [7.56, 1.09, 6.34], [6.48, 4.74, 9.79], [3.88, 0.25, 7.74], [2.43, 0.01, 5.05], [2.84, 6.4, 10.56], [7.61, 10.15, 0.62], [9.7, 5.43, 0.79], [5.35, 2.47, 1.35], [8.05, 7.38, 0.25], [8.04, 1.86, 1.28], [8.35, 5.66, 4.09], [1.74, 3.24, 5.11], [10.7, 7.63, 8.2], [3.02, 1.07, 10.25], [7.67, 10.47, 3.42], [3.56, 5.59, 5.31], [1.76, 3.87, 0.84], [5.57, 9.64, 5.57], [3.57, 3.79, 2.67], [10.07, 2.72, 6.55], [7.98, 6.98, 8.52], [10.62, 2.21, 0.04], [5.7, 1.57, 8.95], [3.77, 8.51, 3.81], [6.2, 9.05, 8.11], [9.6, 7.77, 2.61], [8.68, 8.59, 5.51], [8.35, 1.96, 9.38], [5.73, 4.27, 4.18], [2.15, 1.2, 2.3], [10.3, 3.44, 2.59], [0.52, 10.35, 7.11], [2.45, 9.09, 9.24], [4.71, 6.28, 8.3], [0.72, 8.4, 4.63], [4.91, 1.66, 4.89], [0.42, 7.53, 10.58], [2.93, 7.94, 6.82], [6.51, 7.53, 3.08], [4.78, 5.92, 1.54], [5.17, 8.84, 10.72], [10.44, 4.79, 9.17], [1.51, 6.06, 3.08], [4.31, 3.57, 7.02], [2.04, 5.48, 7.86]], "Zn": [[4.01, 10.12, 9.75], [0.61, 7.29, 1.79], [8.96, 4.15, 5.33], [1.39, 9.49, 0.19], [7.68, 8.13, 7.03], [1.18, 1.47, 9.49], [6.52, 2.76, 5.33], [4.88, 7.98, 6.97], [6.39, 6.04, 4.51], [0.77, 4.38, 3.84], [6.54, 0.63, 1.97], [8.45, 2.35, 7.56], [2.48, 9.8, 7.08], [10.28, 9.64, 5.61], [4.61, 5.46, 10.22], [0.31, 1.78, 2.03], [8.88, 9.52, 2.26], [6.98, 8.93, 4.37], [8.59, 0.89, 4.65], [2.74, 5.47, 1.6]]}}, "density": {"method": "The volume that VASP's r²SCAN+rVV10 gave after the learned potential's quench.", "known_error": "It was 4% from the measured density (root mean square) in 45 oxide glasses and dense films.", "g_per_cm3": 6.83}, "thermal_conductivity": {"method": "Calculated by the harmonic theory of Allen and Feldman, in r²SCAN+rVV10 without spin, by our plane-wave PAW DFT code. That relaxed the cell's atoms again at its volume, to 0.003 eV/Å, and found its force constants by perturbation theory, at 500 eV and Γ. They were interpolated to 4×4×4 wavevectors, with the long-ranged forces of the Born charges. A mode's diffusivity sums its couplings to the others by the heat flux, and we gave that sum's delta function a Gaussian's standard deviation of 0.95 meV, which is four spacings of the lower half of the modes. The modes have Bose–Einstein statistics, and the structure is frozen at every temperature. Anharmonicity, the long free paths of sound waves, any electrons' heat and a film's interfaces are left out.", "known_error": "It usually reads low, and it failed its check on films. For about 55 bulk oxide glasses at room temperature, it gave a median 0.8 of the measured value, and 0.65 to 1.1 for eight in ten. About a quarter of those were measured as diffusivities, which we multiplied by our own heat capacities. For 19 oxide and nitride films the median was 0.8 too, but that range was 0.5 to 1.6, and it predicted the changes between one laboratory's films no better than assuming none. In–Zn and In–Ga–Zn oxides read 0.45 to 0.75, and no oxide of Hf or Zr could be checked. Other temperatures are nearly unchecked, and the cold values can be much lower still, as Si₃N₄'s was at 100 K.", "at_300_k_w_per_m_k": 0.807, "along_x_y_and_z_at_300_k_w_per_m_k": [0.817, 0.797, 0.807], "by_temperature_w_per_m_k": {"100 K": 0.46, "150 K": 0.6, "200 K": 0.696, "250 K": 0.761, "300 K": 0.807, "400 K": 0.862, "500 K": 0.892, "600 K": 0.91}}, "dielectric_response": {"method": "Perturbation theory in r²SCAN+rVV10 by our DFT code, on a shifted 2×2×2 mesh, with the ions' part from the harmonic modes at Γ. One soft mode can dominate that part in a cell.", "known_error": "These weren't themselves checked against measurements. In 356 oxide cells both constants were a median 2% above those of a method in VASP, whose static constant erred by about 25% against measured oxides. That one was 1.6 to 1.8 times too high for five of nine films with much La or Zr, and only 0.4 to 0.6 of the four highest measured constants, those of Nb₂O₅, SrTa₂O₆, LaLuO₃ and a bismuth borate.", "electronic_dielectric_constant": 4.23, "static_dielectric_constant": 15.3, "mean_born_charges_e": {"Ga": 2.91, "Hf": 4.67, "In": 3.32, "O": -2.19, "Zn": 2.16}}, "run_times": ["r²SCAN+rVV10 relaxation, perturbation theory with a field and Allen–Feldman sums in our DFT code (101 atoms): 666 s on 16 vCPUs (AMD EPYC)."]}